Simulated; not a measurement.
{"formula": "Ca3Te2Se", "space_group": "P-3m1", "property": "band gap", "method": {"name": "HSE06, without phonons or spin–orbit coupling, but for the values that name the coupling", "program": "dft", "known_error": "In our tests on 150 semiconductors to which it gave 1 to 4 eV, HSE06 missed the measured gap by 0.3 eV on average, and was up to about 1 eV too narrow in ionic ones."}, "notes": ["The change that spin–orbit coupling makes to the gap is from HSE06 made self-consistent with it.", "In our tests on 16 gaps under 4 eV, HSE06 with the coupling was 0.2 eV narrower than measured on average, and it can be 1 eV narrower in an ionic crystal."], "values": {"band_gap_eV": 2.28, "gap_type": "indirect", "valence_top_at": "Γ", "conduction_bottom_at": "M", "least_direct_gap_eV": 3.35, "least_direct_gap_at": "M", "band_gap_with_spin_orbit_eV": 1.98, "least_direct_gap_with_spin_orbit_eV": 3.11}, "structure": {"cell": {"a": 4.382, "c": 10.756}, "sites": [["Ca", "1a", 0, 0, 0], ["Ca", "2d", "1/3", "2/3", 0.3474], ["Te", "2d", "1/3", "2/3", 0.8266], ["Se", "1b", 0, 0, 0.5]], "relaxed_in": "r²SCAN+rVV10", "starting_structure": "a calculated one from the Open Quantum Materials Database"}, "ground_state": {"method": "r²SCAN+rVV10", "program": "dft", "energy_above_hull_meV_per_atom": 18, "band_gap_eV": 1.86, "band_gap_with_spin_orbit_eV": 1.59, "magnetic_order": "none"}, "run_times": {"this_property": ["HSE06 single point with band energies (6 atoms, 81 k-points, bands at 2 k-points): 18 s on 16 vCPUs (AMD EPYC).", "HSE06 single point (6 atoms, 36 k-points): 9 s on 16 vCPUs (AMD EPYC).", "HSE06+SOC single point (6 atoms, 36 k-points): 31 s on 16 vCPUs (AMD EPYC).", "Together these used 15 vCPU-minutes."]}}